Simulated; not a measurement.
{"formula": "Ni3Pt", "space_group": "Pm-3m", "property": "dilute substitutional solute", "of": {"solute": "As"}, "method": {"name": "r²SCAN supercell, relaxed in a fixed cell and corrected for its strain", "program": "dft", "known_error": "In pure non-magnetic metals, plain r²SCAN missed 22 measured heats of solution by 0.13 eV on average and up to 0.5, 32 changes of volume by 0.6 Å³ and up to 3.8, with transition metals' the worst, and 18 bindings with a vacancy by 0.07 eV and up to 0.2, and all three heats at saturation were 0.3 to 0.7 eV too high; no compound was checked; no magnet was checked in this functional."}, "notes": ["One atom of As took the place of one of Pt or Ni in a ferromagnetic supercell of 64 atoms that repeats every 10.2 Å, and the atoms were relaxed in the fixed cell. Each of two unlike sites was calculated.", "No site between the atoms was calculated. Each relaxation kept its starting symmetry, so a lower form with less would have been missed. Zero-point motion and the entropy of vibrations are left out.", "The values leave out spin–orbit coupling.", "The remaining notes are on the crystal's structure and ground state.", "r²SCAN can give a metal moments that are too large, or that the real one lacks, and can choose the wrong order."], "structure": {"cell": {"a": 3.623}, "sites": [["Ni", "3c", 0, 0.5, 0.5], ["Pt", "1a", 0, 0, 0]], "relaxed_in": "r²SCAN", "starting_structure": "a calculated one from the Materials Project"}, "values": {"replaces": "Pt", "heat_of_solution_from_its_element_eV": -0.49, "chemical_potential_of_the_replaced_atom_for_that_heat_from_its_element_eV": -0.36, "heat_of_solution_at_saturation_eV": 0.27, "change_of_volume_Å3_per_solute_atom": -1.0}, "ground_state": {"method": "r²SCAN", "program": "dft", "energy_above_hull_meV_per_atom": 0, "magnetic_order": "ferromagnetic"}, "notes_on_the_results": {"notes": ["Its heat of solution on Pt is −0.49 eV, counted from black As (space group Cmce, not its usual form), so dissolving it gives off heat. That is for the growth of the host that favours the solute most, with a chemical potential, counted from the element at 0 K, of −0.36 eV for Pt, in equilibrium with elemental Ni. It would be 0.02 eV on Ni, in the growth that favours each. So those differences aren't site preferences. In a growth in which the host is poorest in Pt, the As prefers the site of Pt to that of Ni by 0.56 eV. In a growth in which the host is poorest in Ni, the As prefers the site of Pt to that of Ni by 0.37 eV. At saturation the heat on Pt is 0.27 eV, with chemical potentials, counted from the elements at 0 K, of −0.76 eV for As and −0.36 eV for Pt, in equilibrium with elemental Ni and solid Ni₁₂As₅ (structure by analogy). That heat depends on how stable solid Ni₁₂As₅ really is, for which only a predicted structure was used. The higher that is, the less dissolves.", "Relaxing moves the nearest atoms: 12 Ni by 0.02 Å inwards on average. By the cell's stress and the host's bulk modulus, each atom of As would shrink the crystal by 1.0 Å³, or 8% of a mean atom's volume. The As has next to no moment. It changes the crystal's net moment by −2.28 μB."]}, "run_times": {"this_property": ["Choice of a supercell: 4 s on 16 vCPUs (AMD EPYC).", "r²SCAN single point, 3 runs (4 atoms, 3,456 k-points, spin-polarised): 12 to 16 s each on 4 vCPUs (AMD EPYC), summing to 44 s.", "r²SCAN single point, 2 runs (64 atoms, 6×6×6 k-mesh, spin-polarised): 3.4 to 5.8 min each on 16 vCPUs (AMD EPYC).", "r²SCAN relaxation in a fixed cell, 4 runs (64 atoms, 3×3×3 k-mesh, spin-polarised, 4 steps): 53 to 91 s each on 16 vCPUs (AMD EPYC), summing to 5.3 min.", "Together these used 3.9 vCPU-hours.", "Its runs, timed or not, include those on the perfect crystal, but not any shared ones behind its elements' energies and its competing phases."]}}